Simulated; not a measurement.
{"material": "I4₁/amd Mo₂N(001) on Fm-3m LaSe(100)", "family": "joints between two conductors", "design": {"substrate": "LaSe", "film": "Mo2N", "fit": 1}, "method": "One abrupt interface between two stoichiometric slabs in vacuum, at 0 K, with the film strained to the substrate. Indices are on the axes of each space group's standard setting. Each crystal was relaxed beforehand in r²SCAN+rVV10 in VASP. The learned potential PET-MAD ranked its faces and endings, and with D3 chose the arrangement, and but for magnetic metals and some other magnets set the film's thinning and inner displacements and each slab's far face, which DFT holds as they are. r²SCAN+rVV10 in our DFT code (PAW, 480 eV, dipole correction) relaxed up to 6 Å on each side of the interface, and the same atoms of each slab alone, for up to three pairs of endings. The values are those of the pair with the highest work of separation less the cost of its two cuts, which is the potential's less what the bare slabs gain in DFT.", "check_against_measurements": {"summary": "The works were compared with published values for 30 pairs. The 6 pairs of solid elements, whose values rest on estimated surface energies, were 0.27 J/m² off (root mean square), but the 24 of a metal on a carbide, nitride or boride, mostly measured as liquid drops and then raised by 28% (the median by which the solid metals' calculated surface energies exceed their liquids' measured surface tensions), were 1.3 J/m² too high on average, and their differences hardly beat predicting none (1.15 against 1.26 J/m²). The work functions of 41 faces, nearly all of elements, were 0.31 eV off, and 0.11 eV too low on average. Works between other compounds, and the distance, are unchecked. About a fifth of the library was added after this comparison: most of its magnets, ordered alloys and semimetals, every crystal of over 24 atoms, and those with Pr, Nd or a noble gas.", "properties": {"work of separation": {"bar": "missed, with an error in a change of 1.18 J/m², against a bar of 0.45 and 1.44 for predicting no change", "least_change_taken_as_resolved": "1.45 J/m²"}, "contact potential": {"bar": "missed, with an error in a change of 0.41 eV, against a bar of 0.30 and 0.82 for predicting no change", "least_change_taken_as_resolved": "0.45 eV"}}}, "warnings": ["Nothing tests how far the two crystals would react in time, or whether this interface could be grown. Other faces, endings or oxygen contents can give very different values."], "substrate": {"formula": "LaSe", "space_group": "Fm-3m", "lattice_lengths_A": [6.083, 6.083, 6.083], "face": "(100)", "cells_in_the_ending": 1, "outer_planes_before_relaxing": "LaSe, LaSe at 3.0 Å", "on_the_relaxed_bare_face": "each element's outermost atom lies at a depth of 0.0 Å for Se and 0.3 Å for La", "bare_work_function_eV": 2.35}, "film": {"formula": "Mo2N", "space_group": "I4_1/amd", "lattice_lengths_A": [4.255, 4.255, 7.913], "face": "(001)", "cells_in_the_ending": 1, "outer_planes_before_relaxing": "Mo₂N, Mo₂N at 2.1 Å", "on_the_relaxed_bare_face": "each element's outermost atom lies at a depth of 0.0 Å for N and 0.3 Å for Mo", "note": "The lattice lengths are the unstrained crystal's, and the bare levels the strained film's.", "bare_work_function_eV": 3.65}, "fit": "1 cell of Mo₂N(001) on 1 of LaSe(100), with [010] along [011], in 18.5 Å² and 26 atoms; the film is strained by +1.1% and +1.1% in the plane and +0.8% along its normal", "values": {"work_of_separation_J_per_m2": 1.86, "shortest_distance_across_A": 2.58, "contact_potential_eV": 1.3}, "standard_errors": {}, "definitions": {"work_of_separation_J_per_m2": "The energy to part the interface into two relaxed slabs, with the film still strained.", "shortest_distance_across_A": "The shortest distance between an atom of the substrate and one of the film.", "contact_potential_eV": "The film's work function less the substrate's, on the bare faces that join."}, "search": ["the learned potential PET-MAD, with D3's dispersion, relaxed 32 placings, and has a work of separation of 1.93 J/m² for this one", "LaSe ends, before relaxing and in one cell of its face, in LaSe, LaSe at 3.0 Å", "Mo₂N ends, before relaxing and in one cell of its face, in Mo₂N, Mo₂N at 2.1 Å"], "other_endings": [], "bonding": "shortest distance across 2.58 Å (N–La, the film's atom first); contacts within 1.17 times their covalent radii and 0.7 Å of both atoms' shortest: N–La 5.4 per nm² at 2.58 Å, Mo–Se 5.4 per nm² at 2.81 Å, Mo–La 5.4 per nm² at 3.04 Å", "structure": {"cell_A": [[4.302, 0.0, 0.0], [0.0, 4.302, 0.0], [0.0, 0.0, 35.84]], "symbols": "La Se La Se La Se La Se Mo N Mo Mo N Mo Mo N Mo Mo N Mo Mo N Mo Mo N Mo", "substrate_atoms": 8, "positions_from_the_learned_potential_A": [[2.15, 2.16, 7.24], [4.3, 0.01, 6.94], [4.3, 0.0, 10.09], [2.15, 2.15, 10.14], [2.17, 2.15, 13.13], [0.01, 4.3, 13.15], [0.25, 4.29, 16.21], [2.31, 2.14, 16.24], [0.96, 4.27, 28.62], [1.03, 2.12, 28.9], [3.17, 1.99, 28.57], [3.15, 4.23, 26.9], [1.01, 4.17, 26.64], [1.02, 2.05, 26.75], [3.15, 2.04, 24.72], [3.15, 4.17, 24.81], [1.0, 4.23, 24.57], [1.01, 2.04, 22.92], [3.15, 2.16, 22.67], [3.17, 0.01, 22.76], [0.95, 4.28, 20.71], [0.98, 2.14, 20.86], [3.19, 2.16, 20.58], [3.1, 0.0, 18.95], [0.95, 0.0, 18.63], [1.16, 2.16, 18.81]], "relaxed_positions_A": [[2.15, 2.16, 7.24], [4.3, 0.01, 6.94], [4.3, 0.0, 10.09], [2.15, 2.15, 10.14], [2.17, 2.16, 13.13], [0.01, 4.31, 13.15], [0.19, 4.31, 16.22], [2.26, 2.16, 16.2], [0.92, 4.28, 28.61], [0.99, 2.12, 28.88], [3.13, 2.0, 28.56], [3.12, 4.23, 26.89], [0.97, 4.18, 26.62], [0.98, 2.05, 26.74], [3.12, 2.05, 24.7], [3.11, 4.18, 24.8], [0.96, 4.24, 24.55], [0.98, 2.09, 22.9], [3.12, 2.11, 22.65], [3.12, -0.04, 22.7], [0.93, 4.25, 20.76], [0.97, 2.1, 20.85], [3.18, 2.15, 20.54], [3.09, -0.0, 18.91], [0.95, 0.02, 18.68], [1.15, 2.17, 18.79]], "largest_force_eV_per_A": 0.063}, "run_times": ["structure search with the learned potential PET-MAD and D3 (26 atoms): 85 s on 16 vCPUs (AMD EPYC).", "r²SCAN+rVV10 relaxation of a slab in our DFT code, 3 runs (8 to 26 atoms): 14 to 99 s each on 16 vCPUs (AMD EPYC, Intel Xeon).", "r²SCAN+rVV10 single point of a slab in our DFT code, 3 runs (8 to 26 atoms): 13 to 38 s each on 16 vCPUs (AMD EPYC)."]}